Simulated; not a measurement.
{"formula": "Pr3AsS5Cl2", "space_group": "Cc", "property": "elastic stiffness", "method": {"name": "r²SCAN, from the stresses under strains of about 1% with the atoms relaxed, at 0 K", "program": "our DFT code", "known_error": "In our tests of r²SCAN on semiconductors and insulators without moments, the bulk modulus was typically 6% from the measured one (167 crystals), and the shear modulus 4%, mostly too high (57)."}, "notes": ["The constants are the independent ones, in Voigt's notation, with x along a and y in the plane of a and b.", "The first three moduli are a polycrystal's, as Hill's means of Reuss's and Voigt's bounds, and they give the sound speeds and the Debye temperature. The hydrostatic bulk modulus is a single crystal's, in the limit of zero pressure. The minimum conductivity is Cahill's estimate of what vibrations alone would carry in the same solid fully disordered, at high temperature, and isn't the crystal's.", "An elastically stable crystal can still have unstable vibrations.", "With 4f held in the core, any softening from those electrons' order or their response to a strain is left out. In our tests on 19 such crystals of trivalent lanthanides, eight of them elements, the bulk modulus was typically 4% from the measured one.", "The remaining notes are on the crystal's structure and ground state.", "Pr is calculated as trivalent, with its 4f electrons held in the core, so their moment and levels are left out. Its PAW file is pslibrary's, regenerated with an added f projector that was set by agreement with VASP.", "The gap in r²SCAN is usually too narrow, but the 4f levels that are left out, above all Pr's and Tb's, can really lie inside a wide gap, and make the real one narrower still."], "structure": {"cell": {"a": 22.158, "b": 6.982, "c": 7.1, "beta": 98.95}, "sites": [["Pr", "4a", 0, 0.2025, 0], ["Pr", "4a", 0.1533, 0.208, 0.6494], ["Pr", "4a", 0.2997, 0.2105, 0.1339], ["As", "4a", 0.4536, 0.1902, 0.9435], ["S", "4a", 0.0304, 0.4235, 0.6646], ["S", "4a", 0.0736, 0.0546, 0.3287], ["S", "4a", 0.2295, 0.0553, 0.3947], ["S", "4a", 0.3864, 0.0499, 0.4705], ["S", "4a", 0.4187, 0.4164, 0.1294], ["Cl", "4a", 0.1606, 0.3925, 0.0153], ["Cl", "4a", 0.2845, 0.3993, 0.7682]], "relaxed_in": "r²SCAN", "starting_structure": "a calculated one from the Materials Project"}, "values": {"bulk_modulus_GPa": 56.7, "shear_modulus_GPa": 24.3, "young_modulus_GPa": 63.7, "poisson_ratio": 0.31, "elastically_stable": true, "elastic_constants_GPa": {"C11": 87.5, "C12": 40.5, "C13": 34.1, "C22": 92.3, "C23": 43.5, "C33": 95.1, "C44": 30.7, "C55": 26.5, "C66": 16.7, "C15": 0.6, "C25": -4.0, "C35": 4.1, "C46": -5.1}, "density_g_per_cm3": 4.46, "hydrostatic_bulk_modulus_GPa": 56.5, "bulk_modulus_bounds_GPa": [56.5, 56.8], "shear_modulus_bounds_GPa": [23.3, 25.2], "universal_anisotropy_index": 0.42, "bulk_over_shear_modulus": 2.33, "young_moduli_along_x_y_z_GPa": [66.7, 63.0, 70.2], "linear_compressibilities_along_x_y_z_per_TPa": [6.82, 5.13, 5.74], "longitudinal_sound_speed_km_per_s": 4.47, "transverse_sound_speed_km_per_s": 2.33, "mean_sound_speed_km_per_s": 2.61, "debye_temperature_K": 267, "minimum_lattice_thermal_conductivity_W_per_m_K": 0.6}, "ground_state": {"method": "r²SCAN", "program": "our DFT code", "energy_above_hull_meV_per_atom": 0, "magnetic_order_without_4f_moments": "none"}, "run_times": {"this_property": ["Our DFT code, r²SCAN relaxation in a fixed cell for the elastic constants, 9 runs (22 atoms, 36 k-points): from 18 s (5 steps) to 56 s (6 steps) on 16 vCPUs (AMD EPYC), summing to 5.5 min."]}}